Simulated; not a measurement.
{"series": "Exchange of hydroxide, oxide or water for Cl⁻, and a proton, to give M(III) with 3 × chloride, at a net charge of 0", "what_changes": "the element M", "about": "These values are gathered from the members' own records, and the series may have further members that aren't given here. A pair of members is compared in the methods that have both. The methods disagree on it if two put it in opposite orders, each by more than any stated margin, and it's otherwise too close to tell if one is within that margin. Signs are counted likewise. A percentage is null where the mean size is within the margin. Agreement between methods doesn't show that they're right.", "quantities": [{"quantity": "log₁₀ K of exchange, with 12 outer waters", "methods_and_checks": ["Single points in def2-TZVPD and SMD water, with any CCSD(T) in a local approximation (DLPNO) and near its basis limit, on B3LYP-D4's structures and vibrations of the lowest forms that a learned potential proposed, at 25 °C. Any CCSD(T) has ωB97M-V's outer waters. All methods share their arrangements, which scatter by about 6 kJ/mol a solute, so small differences between members may be chance. We found too few measured constants of this sort to check it. As a rough guide, this is the check of our binding constants. Against 553 binding constants that were measured, or follow from measured constants, ωB97M-V's values with 12 outer waters were 2.5 powers of ten off on average (50% of their mean size), with a mean error of +1.8."], "members": [{"member": "As", "note": "[AsCl₂(OH)] + Cl⁻ + H⁺ ⇌ [AsCl₃(H₂O)].", "ωB97M-V": -8.0, "PBE0-D3(BJ)": -8.6, "r²SCAN-D4": -9.3}, {"member": "Sb", "note": "[SbCl₂(OH)(H₂O)] + Cl⁻ + H⁺ ⇌ [SbCl₃(H₂O)] + H₂O.", "ωB97M-V": -2.4, "PBE0-D3(BJ)": -3.3, "r²SCAN-D4": -4.4, "CCSD(T)": -0.6}], "agreement": {"margin": 0.5, "all methods": {"on_each_member's_sign": {"agree": 2, "disagree": 0}, "on_each_pair's_order": {"agree": 1, "disagree": 0}}, "PBE0-D3(BJ) against ωB97M-V": {"on_each_member's_sign": {"agree": 2, "disagree": 0}, "on_each_pair's_order": {"agree": 1, "disagree": 0}, "mean_difference": -0.75, "mean_absolute_difference_as_percent_of_the_mean_size": 14.4, "mean_absolute_difference_in_changes_between_members_as_percent_of_their_mean_size": 5.4}, "r²SCAN-D4 against ωB97M-V": {"on_each_member's_sign": {"agree": 2, "disagree": 0}, "on_each_pair's_order": {"agree": 1, "disagree": 0}, "mean_difference": -1.65, "mean_absolute_difference_as_percent_of_the_mean_size": 31.7, "mean_absolute_difference_in_changes_between_members_as_percent_of_their_mean_size": 12.5}}}, {"quantity": "log₁₀ K of exchange, with no outer waters", "methods_and_checks": ["Single points in def2-TZVPD and SMD water, with any CCSD(T) in a local approximation (DLPNO) and near its basis limit, on B3LYP-D4's structures and vibrations of the lowest forms that a learned potential proposed, at 25 °C. Each species' form was chosen by ωB97M-V, allowing for outer waters, and so needn't be its lowest without them, or in another method. We found too few measured constants of this sort to check it. As a rough guide, this is the check of our binding constants. Against 553 binding constants that were measured, or follow from measured constants, ωB97M-V's values with no outer waters were 9.3 powers of ten off on average (185% of their mean size), with a mean error of +9.3."], "members": [{"member": "As", "note": "[AsCl₂(OH)] + Cl⁻ + H⁺ ⇌ [AsCl₃] + H₂O.", "ωB97M-V": -0.6, "PBE0-D3(BJ)": 3.4, "r²SCAN-D4": 1.9, "LC-ωPBE-D3(BJ)": 2.3, "CCSD(T)": 3.3}, {"member": "Sb", "note": "[SbCl₂(OH)(H₂O)] + Cl⁻ + H⁺ ⇌ [SbCl₃(H₂O)] + H₂O.", "ωB97M-V": 4.2, "PBE0-D3(BJ)": 8.2, "r²SCAN-D4": 6.3, "LC-ωPBE-D3(BJ)": 7.4, "CCSD(T)": 7.7}], "agreement": {"margin": 0.5, "all methods": {"on_each_member's_sign": {"agree": 1, "disagree": 1}, "on_each_pair's_order": {"agree": 1, "disagree": 0}}, "PBE0-D3(BJ) against ωB97M-V": {"on_each_member's_sign": {"agree": 1, "disagree": 1}, "on_each_pair's_order": {"agree": 1, "disagree": 0}, "mean_difference": 4.0, "mean_absolute_difference_as_percent_of_the_mean_size": 166.7, "mean_absolute_difference_in_changes_between_members_as_percent_of_their_mean_size": 0.0}, "r²SCAN-D4 against ωB97M-V": {"on_each_member's_sign": {"agree": 1, "disagree": 1}, "on_each_pair's_order": {"agree": 1, "disagree": 0}, "mean_difference": 2.3, "mean_absolute_difference_as_percent_of_the_mean_size": 95.8, "mean_absolute_difference_in_changes_between_members_as_percent_of_their_mean_size": 8.3}, "LC-ωPBE-D3(BJ) against ωB97M-V": {"on_each_member's_sign": {"agree": 1, "disagree": 1}, "on_each_pair's_order": {"agree": 1, "disagree": 0}, "mean_difference": 3.05, "mean_absolute_difference_as_percent_of_the_mean_size": 127.1, "mean_absolute_difference_in_changes_between_members_as_percent_of_their_mean_size": 6.3}, "CCSD(T) against ωB97M-V": {"on_each_member's_sign": {"agree": 1, "disagree": 1}, "on_each_pair's_order": {"agree": 1, "disagree": 0}, "mean_difference": 3.7, "mean_absolute_difference_as_percent_of_the_mean_size": 154.2, "mean_absolute_difference_in_changes_between_members_as_percent_of_their_mean_size": 8.3}}}, {"quantity": "the product's shortest bond from the centre to that ligand, in Å", "methods_and_checks": ["B3LYP-D4 in C-PCM water, with no outer waters. Each species' form was chosen by ωB97M-V, allowing for outer waters, and so needn't be its lowest without them, or in another method."], "members": [{"member": "As", "note": "In [AsCl₃].", "B3LYP-D4": 2.233}, {"member": "Sb", "note": "In [SbCl₃(H₂O)].", "B3LYP-D4": 2.424}]}]}